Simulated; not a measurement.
{"formula": "K4Ag3Cl10", "space_group": "I4/mmm", "property": "Bader charges", "method": {"name": "r²SCAN+rVV10, with Bader's analysis of the density", "program": "our DFT code", "known_error": "In our tests on over 100 crystals, our DFT code's and VASP's mean charges of an element differed by 0.01 e in the median, and by about 0.3 e at most, in perchlorates, where our DFT code's match a calculation with all the electrons."}, "notes": ["Sites are numbered by element in the order of the structure's list, and are given only where an element's atoms differ by 0.05 e or more.", "A Bader charge is not an oxidation state: in a salt it's usually smaller, and in an alloy it also counts how the atoms share the space.", "Our own script averages the atoms' charges, and gives any maximum of the density on a bond between two like atoms of a non-metal or metalloid to those atoms.", "Electrons between the atoms, as in an electride, count as an atom's unless the density has a maximum there."], "caution": "The crystal's structure or ground state is in some doubt; see the notes after the results.", "structure": {"cell": {"a": 5.014, "c": 35.45}, "sites": [["K", "4e", 0, 0, 0.3004], ["K", "4e", 0, 0, 0.4316], ["Ag", "2a", 0, 0, 0], ["Ag", "4e", 0, 0, 0.1423], ["Cl", "4c", 0, 0.5, 0], ["Cl", "4e", 0, 0, 0.0709], ["Cl", "4e", 0, 0, 0.2141], ["Cl", "8g", 0, 0.5, 0.1394]], "relaxed_in": "r²SCAN+rVV10", "starting_structure": "a calculated one from the Alexandria database"}, "values": {"mean_charges_e": {"K": 0.89, "Ag": 0.83, "Cl": -0.61}, "charges_of_unlike_sites_e": {"Cl1": -0.59, "Cl2": -0.57, "Cl3": -0.7, "Cl4": -0.58}, "mean_basin_volumes_Å3": {"K": 22.6, "Ag": 15.2, "Cl": 30.5}}, "ground_state": {"method": "r²SCAN+rVV10", "program": "our DFT code", "energy_above_hull_meV_per_atom": 11, "magnetic_order": "none"}, "notes_on_the_results": {"notes": ["The remaining notes are on the crystal's structure and ground state.", "By the formula's charges, there are holes on its Ag or its anions, which r²SCAN+rVV10 may spread too far. So the real crystal may have moments or a gap, as most other salts with such holes do in our calculations."]}, "run_times": {"this_property": ["Our DFT code, r²SCAN+rVV10 single point with Bader charges (17 atoms, 200 k-points): 15 s on 16 vCPUs (AMD EPYC)."]}}